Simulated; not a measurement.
{"formula": "YScO3", "space_group": "Imma", "property": "core-level shift in X-ray photoemission", "of": {"line": "O 1s", "reference": "IrO₂, in space group 136"}, "method": {"name": "r²SCAN without spin–orbit coupling, with a core electron taken out of one atom in a supercell of 80 atoms, and the valence electrons relaxed (ΔSCF). Our own script subtracts the reference crystal's result", "program": "VASP 6.6.1, with our DFT code and pydefect 0.10.1 for a charged supercell's images", "known_error": "In our tests on 16 lines of oxides with a gap, 11 shifts were 0.4 to 1.5 eV above the measured ones, by 1.1 on average, and the others, which were Ti's and those of the narrow-gap Bi₂O₂Se, were up to 0.8 below them."}, "notes": ["The hole leaves the supercell charged. The screening part includes a correction of +0.48 eV for its periodic images, with the electrons' permittivity of 4.2 to 4.5 that our DFT code gives in r²SCAN.", "Counted from the valence band's top, as the known error's measurements of such crystals are too, a shift tells as much of that top as of the atom's charge. Counted from the Fermi level, as most spectra are, the line would lie higher by up to that top's real distance from the conduction band. The top is r²SCAN's, whose error differs between kinds of state, so a small shift between two crystals with unlike tops may be the functional's.", "The sites of O are numbered as the structure lists them, and a value without a site is the mean over its atoms.", "A positive shift is a higher binding energy than the reference's. The initial-state part is from the level's depth in the ground state, and the screening part is positive where the hole is screened less well than in the reference. Satellites, vibrations and surfaces are left out.", "The level's depth is from the crystal's own cell, and the screening part from two runs of the supercell with the same settings, with the hole and without. There the hole's atom is a species of its own, and the others may have softer PAW files.", "The reference was calculated at its measured structure.", "The remaining notes are on the crystal's structure and ground state.", "The gap in r²SCAN is typically 20 to 30% too narrow, by our tests."], "caution": "The crystal's structure or ground state is in some doubt; see the notes after the results.", "values": {"binding_energy_from_the_valence_band_top_eV": 527.94, "binding_energy_shift_eV": -2.06, "initial_state_part_eV": -3.61, "screening_part_eV": 1.55, "binding_energy_from_the_valence_band_top_by_site_eV": {"O1": 527.53, "O2": 528.14}, "binding_energy_shift_by_site_eV": {"O1": -2.47, "O2": -1.86}, "initial_state_part_by_site_eV": {"O1": -3.91, "O2": -3.46}, "screening_part_by_site_eV": {"O1": 1.44, "O2": 1.6}, "counted_from": "the valence band's top", "reference_counted_from": "the Fermi level"}, "structure": {"cell": {"a": 5.605, "b": 8.101, "c": 5.509}, "sites": [["Y", "4e", 0, 0.25, 0.4657], ["Sc", "4a", 0, 0, 0], ["O", "4e", 0, 0.25, 0.8648], ["O", "8g", 0.25, 0.0775, 0.25]], "relaxed_in": "r²SCAN", "starting_structure": "a calculated one from the Alexandria database"}, "ground_state": {"method": "r²SCAN", "program": "our DFT code", "energy_above_hull_meV_per_atom": 83, "magnetic_order": "none"}, "notes_on_the_results": {"notes": ["The remaining notes are on the crystal's structure and ground state.", "Another structure of this formula, one from the Materials Project in space group Pnma, lies 67 meV per atom below the crystal."]}, "run_times": {"this_property": ["Our DFT code, r²SCAN DFPT permittivity and Born charges with their ground state (10 atoms, 72 k-points, further k-points of its own for the field's response): 16 s on 16 vCPUs (Intel Xeon).", "pydefect, image-charge correction: 1 s on 4 vCPUs (Intel Xeon).", "Its runs, timed or not, include those on its reference."]}}